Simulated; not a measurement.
{"formula": "Li3Al(BO3)2", "space_group": "P-1", "property": "refractive index and optical absorption", "method": {"name": "r²SCAN by independent particles, moved to HSE06's gap, without excitons, local fields, phonons or spin–orbit coupling", "program": "dft", "known_error": "In our tests on 54 crystals with direct gaps over 1.2 eV, it missed the refractive index measured below the gap by 3% on average, while Abbe numbers were about a quarter too high, and absorption near the edge was often only half the measured."}, "notes": ["The onsets share the error of HSE06's gap. In our tests on 19 crystals other than halides to which it gave over 6 eV, HSE06 missed the measured gap, mostly an edge of absorption, by 0.65 eV on average, and was usually too narrow.", "The remaining notes are on the crystal's structure and ground state.", "The gap in r²SCAN is typically 20 to 30% too narrow, by our tests."], "caution": "The crystal's structure or ground state is in some doubt; see the notes after the results.", "values": {"refractive_index_at_long_wavelengths": 1.57, "electronic_permittivity": 2.47, "refractive_index_at_589_nm": 1.58, "refractive_index_at_589_nm_by_polarisation": {"at 39° from b": 1.54, "at 12° from a": 1.59, "at 53° from b": 1.61}, "birefringence_at_long_wavelengths": 0.064, "birefringence_at_589_nm": 0.066, "abbe_number": 76, "onset_of_direct_absorption_at_1_per_μm_eV": 7.38, "onset_above_band_gap_eV": 0.48, "onset_of_direct_absorption_at_10_per_μm_eV": 8.69, "direct_absorption_at_589_nm_per_μm": 0, "efficiency_of_an_ideal_solar_cell_0.5_μm_thick_by_direct_absorption_percent": 0.0}, "structure": {"cell": {"a": 4.871, "b": 6.159, "c": 7.879, "alpha": 74.61, "beta": 89.29, "gamma": 89.49}, "sites": [["Li", "2i", 0.1682, 0.2626, 0.3892], ["Li", "2i", 0.1765, 0.9687, 0.7385], ["Li", "2i", 0.3192, 0.1037, 0.0716], ["Al", "2i", 0.3508, 0.4471, 0.7278], ["B", "2i", 0.1642, 0.6732, 0.0901], ["B", "2i", 0.3414, 0.8215, 0.4301], ["O", "2i", 0.1208, 0.3377, 0.8978], ["O", "2i", 0.2085, 0.9904, 0.3192], ["O", "2i", 0.2266, 0.7059, 0.592], ["O", "2i", 0.2924, 0.8366, 0.9681], ["O", "2i", 0.3103, 0.5139, 0.2167], ["O", "2i", 0.3882, 0.2419, 0.6045]], "relaxed_in": "r²SCAN", "starting_structure": "a measured one from the Crystallography Open Database"}, "ground_state": {"method": "r²SCAN", "program": "dft", "energy_above_hull_meV_per_atom": 16, "magnetic_order": "none"}, "notes_on_the_results": {"notes": ["Every transition is moved up by 1.18 eV, which makes the least direct gap 7.12 eV, as in HSE06. The band gap in HSE06 is 6.89 eV, and without phonons nothing is absorbed between the two.", "The transition across r²SCAN's least direct gap, at Γ, is weak: its Kane energy 2|p|²/m is 0.51 eV, as a mean over polarisations. That is summed over the 2 transitions within about 0.03 eV of the lowest. The first transition at that point whose mean Kane energy is 1 eV or more lies 1.05 eV higher.", "Some polarisation reaches 1 per μm at 7.16 eV, and at 7.97 eV all of them do, a spread of 0.81 eV. The first polarisation lies at 36° from a and the last at 29° from b, 88° apart.", "Up to 14 eV, the mean ε₂, smoothed, has a peak of 3.7 at 10.7 eV.", "The remaining notes are on the crystal's structure and ground state.", "Learned potentials relaxed some other structures of this formula and put them higher, and DFT didn't calculate them, so one may still be lower."]}, "run_times": {"this_property": ["HSE06 single point with band energies (24 atoms, 24 k-points, bands at 4 k-points): 17 s on 16 vCPUs (AMD EPYC).", "r²SCAN single point with independent-particle optics, 2 runs (24 atoms, 72 k-points): 8 s (1 k-point for the optics, 42 empty bands) and 1.8 min (61 empty bands) on 16 vCPUs (AMD EPYC).", "Together these used 35 vCPU-minutes."]}}